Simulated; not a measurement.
{"material": "amorphous SiO₂/largely crystalline HfO₂ with an oxide layer of 50% Mg and 50% Tm, at 3.6×10¹⁴ cations/cm²", "family": "thinner and thicker dipole layers between amorphous silica and largely crystalline hafnia", "design": {"dopant": "Mg", "codopant": "Tm", "share": 50, "cations": 4}, "added_cations_1e14_per_cm2": {"Mg": 1.81, "Tm": 1.81}, "method": "Learned potentials made this structure. NEP89 quenched the two films, and PET-MAD relaxed them, and then, with every mass set to 25 u, melted the middle of the stack at 5000 K, held it at 3200 K for 4.5 ps, cooled it to 1400 K in 9 ps and then to 100 K, and relaxed it. r²SCAN in our DFT code at 500 eV (PAW, Γ point, dipole correction) then relaxed it for up to 12 steps, towards 0.12 eV/Å. Atoms tagged 0 stayed where the potentials put them, and those tagged 2 moved as one body. The undoped stacks' and crystalline oxides' values were calculated beforehand in our DFT code, with the same PAW files. A threshold shift is the vacuum step of a blank, which is the same stack with a layer of HfO₂, less this stack's. The learned potential is poor for open 4f shells, so it melted Lu in place of Tm, and only the DFT relaxation tells the two apart. There Tm is trivalent, with its 4f electrons held in the core, so their levels are left out of the gap. The blank's layer has as many cations as this one. What HSE06 adds to the blank is taken from a blank with eight. No cell was tested for whether bonds still join the silica to the hafnia.", "check_against_measurements": "At this dose the method failed its check. With La, Al and Y, mean shifts from the blank were 0.165 V off, where predicting no shift gives 0.166, though the three came out in the measured order. From the stack with no layer, which wasn't the check's zero, they were 0.05 V off. The measured values were interpolated or scaled from other doses, and the other elements and quantities are unchecked at this one. Measured with Mg alone, in other stacks: −0.2 V (Ritzenthaler et al., ICICDT 2015) and −0.5 V (Sato et al., VLSI Symposium 2008), both at unknown doses. No measured shift was compared for Tm.", "limits": "There is no silicon channel, gate metal or fixed charge, and the layer was put at the interface by hand. The potentials have no explicit long-range electrostatics. PET-MAD's energies favour large dipoles more than r²SCAN's do, so it probably exaggerates differences between layers. The slab's free faces can set its gap. The melt's height is fixed by an assumed volume for each oxide, which the added thickness mostly repeats.", "note": "This is one small glass. Its step scatters from glass to glass by 0.6 to 1.2 V, depending on the layer, so only the mean of many is a prediction. A state's shares are as our DFT code divides it among the atoms, and another division would give other shares.", "caution": "Some of these results are doubtful; see the notes after them.", "zero_of_the_shifts": "The blank only adds HfO₂ to HfO₂, which should shift nothing, yet its vacuum step lies 0.21 ± 0.05 V from that of the stack with no layer, for an unknown cause. So the zero of these shifts is unsure by about that much, and those from the blank were mostly more negative than the measured ones.", "threshold_shift_of_all_cells_V": {"mean": -0.26, "standard_error": 0.084, "cells": 127, "mean_from_the_stack_with_no_layer": -0.047}, "r2SCAN": {"vacuum_step_hafnia_less_silica_eV": -1.278, "slab_gap_eV": 4.314, "highest_filled_state_shares": {"O": 0.96, "Si": 0.0, "Hf": 0.04, "Mg": 0.0, "Tm": 0.0}, "lowest_empty_state_shares": {"O": 0.41, "Si": 0.0, "Hf": 0.58, "Mg": 0.0, "Tm": 0.0}, "threshold_shift_V": 0.987, "largest_force_left_eV_per_angstrom": 0.138, "dopants": {"Mg": {"effective_coordination_number": 3.85, "oxygen_bond_angstrom": 1.99, "share_of_its_oxygens_on_Si": 0.12, "share_of_its_oxygens_on_Hf": 1.0}, "Tm": {"effective_coordination_number": 5.4, "oxygen_bond_angstrom": 2.242, "share_of_its_oxygens_on_Si": 0.5, "share_of_its_oxygens_on_Hf": 0.92}}, "Si_O_Si_bridges": 42, "oxygens_on_one_Si": 12, "O_O_bonds": 0}, "structure_from_the_learned_potentials": {"cell_angstrom": [10.5, 10.5, 27.0], "elements": "O O O O Si O O Si O Si O Si O O O O O Si Si O O Si Si Si O Si O O O Si O O O Si Si O O O Si O Si O O Si O Si O O Si O O O O O Si O O O O O O Si O Si Si O O O Si O O Si O O Hf O O O O O Hf O Hf Hf O O O Hf Hf O Hf Hf O O Hf Hf O O O O O O O O O Hf O O Hf Hf O O O O O O O Hf O O O Hf Hf Hf O Hf Hf O O O Hf O O O Hf O O O Hf O Hf O Hf O Mg Mg O O O Tm O O Tm", "tags": "111010101100111010101010011111110101000001110000000000011001110011110001112212122212112122222111111122121221212212112121112111222212211221112122111111111", "positions_angstrom": [[2.528, 5.487, 11.552], [7.518, 8.014, 9.643], [8.052, 1.822, 14.427], [5.884, 2.443, 5.344], [9.946, 2.485, 10.444], [0.564, 1.267, 5.259], [6.867, 1.419, 12.093], [8.22, 1.629, 8.144], [8.888, 6.0, 9.135], [2.903, 5.888, 10.046], [4.979, 0.571, 7.109], [3.121, 4.092, 7.527], [6.246, 9.462, 11.501], [0.276, 8.696, 9.865], [0.92, 8.745, 12.476], [8.508, 2.124, 5.104], [1.881, 9.065, 15.747], [9.2, 8.319, 5.721], [1.466, 8.187, 8.864], [8.0, 7.351, 5.115], [5.794, 0.898, 9.711], [5.835, 0.018, 8.362], [7.313, 8.248, 11.25], [1.862, 1.843, 8.621], [3.276, 1.653, 5.475], [4.205, 8.003, 8.83], [8.572, 2.067, 9.648], [1.667, 6.637, 9.315], [10.245, 4.097, 10.282], [2.063, 2.468, 13.401], [8.13, 4.849, 11.594], [4.61, 5.685, 13.335], [7.012, 6.582, 7.392], [9.332, 5.396, 10.576], [3.934, 6.487, 6.014], [2.899, 8.912, 9.181], [9.583, 1.3, 7.341], [5.411, 6.386, 5.319], [4.66, 1.943, 6.294], [0.157, 7.94, 5.072], [6.974, 6.236, 5.791], [8.806, 8.691, 11.753], [3.227, 1.92, 9.506], [6.654, 1.974, 13.597], [1.915, 0.639, 7.53], [9.534, 1.0, 5.737], [1.792, 3.168, 7.659], [2.84, 7.321, 5.154], [8.152, 7.243, 8.352], [7.395, 0.229, 7.956], [2.162, 9.77, 5.268], [4.149, 7.168, 7.455], [7.429, 4.682, 5.472], [3.195, 5.057, 6.239], [1.643, 8.293, 5.652], [4.327, 0.935, 11.713], [4.24, 6.897, 10.053], [9.048, 9.944, 5.47], [7.467, 2.858, 7.386], [10.173, 6.551, 11.391], [3.312, 4.737, 9.004], [5.83, 0.505, 11.271], [4.41, 3.12, 7.383], [1.981, 0.748, 5.884], [3.722, 2.296, 10.999], [0.642, 1.713, 9.661], [5.431, 9.009, 8.678], [2.342, 2.54, 11.81], [7.337, 3.072, 5.778], [9.196, 7.953, 7.324], [1.437, 8.235, 7.248], [10.336, 8.192, 11.395], [6.67, 3.624, 13.461], [0.488, 8.832, 18.124], [2.224, 0.556, 21.5], [0.472, 6.954, 21.924], [9.234, 3.389, 16.094], [2.228, 9.802, 19.916], [7.425, 8.385, 18.25], [5.725, 9.81, 19.912], [9.223, 0.557, 21.498], [5.725, 7.283, 20.113], [9.028, 9.522, 17.543], [5.724, 0.559, 21.497], [4.443, 5.701, 17.452], [7.144, 10.482, 16.46], [5.724, 2.033, 20.107], [7.802, 1.922, 16.517], [7.476, 8.396, 20.396], [7.475, 4.514, 21.869], [5.724, 5.809, 21.501], [0.476, 3.142, 20.398], [3.976, 4.513, 21.873], [9.574, 8.707, 15.896], [2.598, 5.171, 13.501], [0.588, 7.359, 16.076], [1.941, 1.065, 17.299], [3.341, 3.231, 14.092], [2.047, 3.632, 16.303], [9.712, 6.027, 16.492], [0.475, 4.512, 21.87], [9.225, 7.278, 20.104], [0.414, 3.77, 18.298], [7.478, 6.956, 21.923], [4.141, 9.078, 13.85], [7.475, 3.146, 20.396], [2.225, 7.275, 20.11], [4.099, 0.05, 16.57], [3.973, 8.394, 20.4], [9.087, 4.7, 17.706], [7.475, 9.764, 21.871], [0.473, 9.762, 21.867], [7.596, 3.177, 18.241], [2.225, 2.025, 20.109], [9.428, 0.985, 17.281], [4.807, 3.54, 11.188], [3.972, 6.955, 21.928], [5.742, 4.183, 17.816], [9.226, 2.028, 20.109], [4.056, 8.437, 18.241], [3.921, 3.258, 18.251], [2.384, 4.789, 17.829], [3.974, 3.145, 20.398], [5.492, 9.957, 15.442], [5.489, 1.138, 14.313], [2.203, 9.463, 13.866], [2.224, 5.805, 21.502], [5.724, 4.561, 19.914], [3.974, 1.705, 21.924], [3.976, 9.763, 21.873], [6.021, 4.875, 12.08], [7.474, 1.706, 21.922], [9.222, 9.806, 19.913], [5.838, 2.809, 16.368], [2.387, 9.712, 17.693], [9.226, 4.555, 19.912], [0.474, 1.703, 21.928], [7.096, 5.699, 17.625], [5.732, 7.359, 17.61], [1.767, 6.557, 17.413], [9.224, 5.808, 21.496], [9.749, 2.178, 12.0], [0.476, 8.391, 20.395], [2.227, 4.554, 19.917], [0.475, 2.317, 16.952], [5.271, 7.465, 13.709], [0.922, 3.65, 13.642], [5.771, 7.924, 15.666], [1.919, 0.959, 13.979], [3.626, 2.185, 16.237], [6.586, 7.043, 12.116], [1.691, 6.629, 14.428], [9.242, 3.448, 13.514]]}, "structure_after_r2SCAN": {"cell_angstrom": [10.5, 10.5, 27.0], "elements": "O O O O Si O O Si O Si O Si O O O O O Si Si O O Si Si Si O Si O O O Si O O O Si Si O O O Si O Si O O Si O Si O O Si O O O O O Si O O O O O O Si O Si Si O O O Si O O Si O O Hf O O O O O Hf O Hf Hf O O O Hf Hf O Hf Hf O O Hf Hf O O O O O O O O O Hf O O Hf Hf O O O O O O O Hf O O O Hf Hf Hf O Hf Hf O O O Hf O O O Hf O O O Hf O Hf O Hf O Mg Mg O O O Tm O O Tm", "tags": "111010101100111010101010011111110101000001110000000000011001110011110001112212122212112122222111111122121221212212112121112111222212211221112122111111111", "positions_angstrom": [[2.642, 5.495, 11.615], [7.557, 8.059, 9.613], [8.21, 2.029, 14.2], [5.884, 2.443, 5.344], [9.978, 2.532, 10.401], [0.564, 1.267, 5.259], [6.956, 1.55, 11.926], [8.22, 1.629, 8.144], [8.914, 6.004, 9.073], [2.934, 5.874, 10.094], [4.979, 0.571, 7.109], [3.121, 4.092, 7.527], [6.329, 9.576, 11.463], [0.249, 8.714, 9.762], [1.008, 8.815, 12.298], [8.508, 2.124, 5.104], [2.16, 9.378, 15.525], [9.2, 8.319, 5.721], [1.49, 8.182, 8.856], [8.0, 7.351, 5.115], [5.791, 0.962, 9.656], [5.835, 0.018, 8.362], [7.378, 8.35, 11.204], [1.862, 1.843, 8.621], [3.276, 1.653, 5.475], [4.223, 7.989, 8.838], [8.594, 2.104, 9.63], [1.706, 6.654, 9.365], [10.295, 4.14, 10.21], [2.129, 2.522, 13.145], [8.181, 4.932, 11.509], [4.756, 5.771, 13.337], [7.012, 6.582, 7.392], [9.388, 5.444, 10.508], [3.934, 6.487, 6.014], [2.92, 8.903, 9.192], [9.583, 1.3, 7.341], [5.411, 6.386, 5.319], [4.66, 1.943, 6.294], [0.157, 7.94, 5.072], [6.974, 6.236, 5.791], [8.866, 8.774, 11.712], [3.277, 1.884, 9.418], [6.806, 2.178, 13.393], [1.915, 0.639, 7.53], [9.534, 1.0, 5.737], [1.792, 3.168, 7.659], [2.84, 7.321, 5.154], [8.152, 7.243, 8.352], [7.395, 0.229, 7.956], [2.162, 9.77, 5.268], [4.149, 7.168, 7.455], [7.429, 4.682, 5.472], [3.195, 5.057, 6.239], [1.643, 8.293, 5.652], [4.372, 1.048, 11.667], [4.295, 6.876, 10.049], [9.048, 9.944, 5.47], [7.467, 2.858, 7.386], [10.2, 6.602, 11.339], [3.298, 4.743, 9.002], [5.869, 0.605, 11.217], [4.41, 3.12, 7.383], [1.981, 0.748, 5.884], [3.779, 2.388, 10.874], [0.645, 1.702, 9.646], [5.44, 9.014, 8.697], [2.344, 2.682, 11.56], [7.337, 3.072, 5.778], [9.196, 7.953, 7.324], [1.437, 8.235, 7.248], [10.373, 8.245, 11.31], [6.745, 3.801, 13.296], [0.769, 9.241, 17.81], [2.553, 0.931, 21.15], [0.801, 7.33, 21.575], [9.442, 3.644, 15.762], [2.556, 10.178, 19.566], [7.753, 8.7, 17.946], [6.054, 10.185, 19.563], [9.552, 0.932, 21.148], [6.054, 7.658, 19.764], [9.301, 9.848, 17.242], [6.053, 0.935, 21.147], [4.735, 6.1, 17.273], [7.346, 10.757, 16.211], [6.053, 2.408, 19.757], [7.982, 2.182, 16.246], [7.804, 8.772, 20.046], [7.804, 4.89, 21.52], [6.053, 6.185, 21.151], [0.805, 3.518, 20.048], [4.304, 4.889, 21.523], [9.815, 9.003, 15.604], [2.778, 5.28, 13.672], [0.842, 7.705, 15.837], [2.2, 1.512, 16.82], [3.502, 3.142, 13.77], [2.795, 4.542, 15.671], [10.015, 6.253, 16.012], [0.803, 4.888, 21.52], [9.554, 7.653, 19.754], [0.789, 4.098, 17.823], [7.806, 7.332, 21.573], [4.349, 9.274, 13.665], [7.804, 3.522, 20.046], [2.553, 7.651, 19.76], [4.387, 0.43, 16.369], [4.302, 8.77, 20.05], [9.4, 5.017, 17.32], [7.804, 10.14, 21.521], [0.802, 10.137, 21.517], [7.884, 3.523, 17.914], [2.553, 2.401, 19.759], [9.637, 1.3, 17.004], [4.884, 3.614, 11.045], [4.301, 7.33, 21.578], [6.047, 4.544, 17.489], [9.554, 2.404, 19.759], [4.354, 8.811, 17.902], [4.217, 3.616, 17.897], [2.752, 5.252, 17.499], [4.303, 3.521, 20.048], [5.678, 10.189, 15.209], [5.637, 1.39, 14.155], [2.384, 9.539, 13.588], [2.553, 6.181, 21.152], [6.053, 4.936, 19.565], [4.303, 2.081, 21.574], [4.305, 10.139, 21.524], [6.037, 5.009, 11.936], [7.802, 2.082, 21.572], [9.551, 10.181, 19.563], [6.126, 3.171, 16.049], [2.675, 10.15, 17.36], [9.554, 4.93, 19.562], [0.803, 2.079, 21.578], [7.42, 6.027, 17.26], [6.046, 7.698, 17.365], [1.922, 6.942, 17.274], [9.553, 6.184, 21.146], [9.834, 2.294, 11.967], [0.804, 8.767, 20.046], [2.556, 4.93, 19.567], [0.588, 2.536, 16.608], [5.403, 7.6, 13.603], [1.068, 3.714, 13.613], [6.047, 8.183, 15.433], [1.939, 0.986, 13.616], [3.978, 2.535, 15.835], [6.65, 7.136, 12.034], [1.992, 7.036, 14.227], [9.392, 3.708, 13.373]]}, "notes_on_the_results": {"known_limit": "Where our DFT code holds a lanthanide's 4f shell in the core, it uses pslibrary's PAW files with an added f projector. That projector was set by agreement with VASP, so a repeat in VASP isn't wholly independent. "}, "run_times": ["melt and quench of 2 cells with the learned potential PET-MAD, 64 runs (153 atoms): 1,889 to 3,567 s each on 4 vCPUs (AMD EPYC, Intel Xeon).", "r²SCAN relaxation in our DFT code, 128 runs (153 atoms): 100 to 646 s each on 16 vCPUs (AMD EPYC, Intel Xeon).", "HSE06 single point in our DFT code, 4 runs (153 atoms): 414 to 759 s each on 16 vCPUs (AMD EPYC)."]}